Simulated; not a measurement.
{"formula": "HfTaMo", "space_group": "Imma", "property": "plasma frequency and Fermi velocity", "method": {"name": "r²SCAN", "program": "The DFT code and BoltzTraP2 26.3.1", "known_error": "In our tests on 28 metals, its plasma frequencies missed the measured ones by 13% in the median and were mostly too high, most of all in the magnets Fe and FeSn, at 1.7 and 2.6 times the measured."}, "notes": ["BoltzTraP2 interpolated the bands from 268 irreducible k-points. The sums over the Fermi surface are at 300 K, without spin–orbit coupling. The plasma frequency is Drude's, unscreened. All electrons are taken to have one mean free path λ, which isn't calculated. Correlations that make electrons heavier are left out."], "structure": {"cell": {"a": 5.298, "b": 5.606, "c": 7.612}, "sites": [["Hf", "4e", 0, 0.25, 0.6239], ["Ta", "4a", 0, 0, 0], ["Mo", "4c", 0.25, 0.25, 0.25]], "relaxed_in": "r²SCAN", "starting_structure": "a calculated one from the Alexandria database"}, "values": {"plasma_frequency_eV": 4.4, "rms_fermi_velocity_1e5_m_per_s": 3.76, "resistivity_times_mean_free_path_1e-16_ohm_m2": 10.6, "lowest_plasma_frequency_eV": 4.0, "highest_plasma_frequency_eV": 5.08, "resistivity_times_mean_free_path_along_best_axis_1e-16_ohm_m2": 8.64, "resistivity_times_mean_free_path_along_worst_axis_1e-16_ohm_m2": 12.3}, "ground_state": {"method": "r²SCAN", "program": "dft", "energy_above_hull_meV_per_atom": 13, "magnetic_order": "none"}, "notes_on_the_results": {"notes": ["The plasma frequency is 5.08 eV along a, 4.03 along b and 4.00 along c, with a root mean square of 4.40. On their own k-mesh, these sums have 0.98 states per eV and atom at the Fermi level.", "The resistivity times λ is 8.64 × 10⁻¹⁶ Ω m² along a, 11.6 along c and 12.3 along b, with a harmonic mean of 10.6."]}, "run_times": {"this_property": ["r²SCAN single point with band energies, 2 runs (6 atoms, 400 k-points): 16 s (bands at 125 k-points) and 24 s (bands at 268 k-points) on 4 vCPUs (AMD EPYC).", "r²SCAN single point with band energies (6 atoms, 400 k-points, bands at 320 k-points): 13 s on 16 vCPUs (AMD EPYC).", "BoltzTraP2, band interpolation and Boltzmann transport, 2 runs (6 atoms): 7 s (7 bands, 125 irreducible k-points) and 8 s (8 bands, 268 irreducible k-points) on 4 vCPUs (AMD EPYC).", "Together these used 7.1 vCPU-minutes."]}}